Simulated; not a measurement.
{"reaction": "[Ge(H₂O)₄]²⁺ + HPO₄²⁻ ⇌ [Ge(H₂PO₄)(OH)(H₂O)] + 2 H₂O", "what": "Binding of HPO₄²⁻, to give Ge(II) with 1 × phosphate, at a net charge of 0", "ligand": {"name": "phosphate", "as_a_neutral_molecule": "H₃PO₄", "SMILES_without_its_movable_protons,_and_with_its_donors_numbered": "[O-:1]P([O-:2])([O-:3])=[O:4]"}, "about": "An equilibrium in water at 25 °C and infinite dilution, of the sort that decides what wet etches, cleans and polishes dissolve and keep in solution. A complex here has one central atom, and is given in its lowest form found, with whatever number of bound waters that has. Ions and ligands are crossed to fill series, so many of these species would really precipitate, polymerise or react further, or form too slowly to be seen, and none of that is considered.", "series": ["Binding of HPO₄²⁻, to give M(II) with 1 × phosphate, at a net charge of 0", "Binding of L, with a charge of −2, to give Ge(II) with 1 × L, at a net charge of 0", "Binding of HPO₄²⁻, to give Ge(II) with n × phosphate, at a net charge of +2 − 2n"], "method": {"solvent": "There are two models of the water, both inside a continuum. The fuller one gives each solute 12 explicit outer waters, beyond any that are bound to its centre. The other has no outer waters. The continuum has no hydrogen bonds, and hydrates small or highly charged ions too weakly, so without outer waters a reaction that neutralises charge is often too favourable by many powers of ten.", "structures": "The learned potential OrbMol-v2, with a cheap continuum and corrections from DFT, searched the number of bound waters, the donors, the protons' places, the shape and the conformation. The lowest forms were then relaxed in B3LYP-D4 by PySCF, in C-PCM water with SMD's radii, with def2-SVP on H to F, def2-TZVP on heavier atoms (less the main groups' f functions), and diffuse functions on N, chalcogens and halogens. They were ranked by their free energy in ωB97M-V, the main method, less 8 kJ/mol for each bound water, which is our estimate of its gain from outer waters. The lowest was given outer waters, as were any close second and any likely form with one or two more bound waters, which may last only among outer ones. The lowest of those was then taken, by that method and the potential's vibrations, or by DFT's own where those were in doubt. It's used in every method. The model with no outer waters uses the form from which that cluster was begun, which needn't be its own lowest. Except under its clusters, a species is described below as it is with no outer waters.", "outer_waters": "The learned potential searched about 250 arrangements of the outer waters on that form, and B3LYP-D4 relaxed the whole of the likeliest cluster in which the solute keeps its protons and ligands. Its vibrations are from one-sided differences of DFT's forces, less the potential's estimate of their anharmonic error. A solute X has the chemical potential of X(H₂O)₁₂, less that of (H₂O)₁₂ at a twelfth of the liquid's concentration. One minimum so stands for the liquid's many arrangements. Bound waters may come off as it relaxes, which leaves more than 12 outer ones, and those further ones are subtracted at water's own chemical potential. The solute's conformation isn't searched again among the waters, so it may keep an inner hydrogen bond that they would really open. A free ligand, or an ion with only water's ligands, usually has the mean of two or three independent searches. Any CCSD(T) value with outer waters is ωB97M-V's, plus what CCSD(T) changes in the reaction without them, in which each proton is for this counted as H₃O⁺ less H₂O. There is none if a species has another form among the waters.", "free_energies": "All methods share the terms for nuclear motion: a rigid rotor with B3LYP-D4's unscaled harmonic vibrations, from differences of its forces, with Grimme's free-rotor entropy for modes under about 100 cm⁻¹. Small imaginary wavenumbers, which waters' nearly free turns often give, count as real. The terms include the spin's multiplicity and the symmetry number, which for a complex and its clusters is that of its donors on the nearest ideal polyhedron, halved if it's chiral and its ligand isn't. A linear complex has the whole molecule's, if that is larger. Other forms, conformers and orbital degeneracy aren't counted. Solutes are at 1 mol/L, and water is the pure liquid.", "energies": "Final energies are single points by PySCF, in the def2-TZVPD basis with density fitting, in SMD's continuum of water at 25 °C, with SMD18's radii for Br and I and at least 2 Å for each metal. Elements past Kr have def2's scalar-relativistic core potentials, and there is no other relativity, no spin–orbit coupling and no counterpoise correction. The second continuum is C-PCM, with 1.2 times the van der Waals radii (1.32 Å for H, and at least 2.4 Å for metals) and no surface tensions. The values in a vacuum are on the same structures. There most ions with two or more negative charges don't bind their last electrons, which only the basis holds in. CCSD(T) is a composite estimate of its basis limit in a vacuum, with ωB97M-V's solvation energy added: Hartree–Fock in quadruple zeta, MP2's correlation extrapolated from triple and quadruple zeta (both by PySCF), and Psi4's DLPNO-CCSD(T) less its local MP2 in triple zeta, with its normal cut-offs, but for a tight one on pairs and looser ones on triples. The bases are jun-cc-pV(n+d)Z for H, B to F and Al to Cl, cc-pwCVnZ for the d block, and aug-cc-pwCVnZ less its highest diffuse shell for the heavier p block, with core potentials from Cu on. The d block's outer cores and the heavier p block's d shells are correlated, and other cores are frozen. On 14 small reactions of ours, the local approximation was 0.014 eV (0.6% of their mean size) from canonical CCSD(T) on average, and at most 0.04 eV (3%), and bound every complex a little too weakly.", "water": "With outer waters, a water molecule's chemical potential is the step from (H₂O)₁₂ to (H₂O)₁₃, by the means of about 16 searches of each. Without them, it's that of one molecule in the continuum, at 55.34 mol/L.", "properties": "Charges, spins and Wiberg's bond orders are of ωB97M-V's orbitals in SMD, in intrinsic atomic orbitals that are built on the free atoms' Hartree–Fock orbitals. The frontier levels are that calculation's too, where the lowest empty one is often a diffuse state, and the dipole is about the centre of mass.", "tests": "Of 464 species that were searched again with twice the starts, 13 came out over 14 kJ/mol lower with outer waters, which is 2.5 powers of ten in a constant, and 13 as much higher. The largest fall was 25 kJ/mol. Of 925 searches of outer waters on ions that had several, 1 ended over 25 kJ/mol above their middle one, or the lower of two. Such a stray is left out, but wouldn't be noticed in a complex with a ligand, which nearly always has only one. In 189 reactions with no outer waters, ωB97M-V/def2-QZVPPD was 2.9 kJ/mol from the main method on average (4.2% of their free energies' mean size). In 189 reactions with no outer waters, ωB97M-V by Psi4 was 0.9 kJ/mol from the main method on average (1.3% of their free energies' mean size).", "runs": "The runs below include those on rival forms, whose warnings needn't apply to the forms that are used."}, "results": [{"model": "with 12 outer waters", "equation": "[Ge(H₂O)₄]²⁺ + HPO₄²⁻ ⇌ [Ge(H₂PO₄)(OH)(H₂O)] + 2 H₂O", "known_error": "Against 553 binding constants that were measured, or follow from measured constants, ωB97M-V's values with 12 outer waters were 2.5 powers of ten off on average (50% of their mean size), with a mean error of +1.8. The other methods' average misses were: PBE0-D3(BJ) 3.3, r²SCAN-D4 2.9, CCSD(T) 2.5 (on 131). Between like-charged cases that differ only in the ion or the ligand, the 2741 changes were off by 67% of their measured mean size, and 92% of the 1754 of a power of ten or more had the right sign. Within one oxidation state, the 2708 changes were off by 67% of their measured mean size, and 92% of the 1736 of a power of ten or more had the right sign. The check of ωB97M-V, whose marks were 2 powers of ten, 50% and 85%, was missed. For the 270 with a ligand that we class, like this one, as binding by one donor, the mean error was +0.3, with a standard deviation of 1.9. For the 77 with this case's charges, the mean error was +2.1, with a standard deviation of 2.1. For the 30 with this ligand, the mean error was −0.5, with a standard deviation of 2.0. Too few have this ion to give an error for those.", "scatter": "Independent searches of one solute's outer waters scatter by about 6 kJ/mol, which here is a standard deviation of about 1.4 in the value.", "log₁₀ K of binding": {"ωB97M-V": 9.5, "PBE0-D3(BJ)": 10.9, "r²SCAN-D4": 9.1}, "agreement": "The 3 methods agree in sign, and span 1.8, or 19% of ωB97M-V's value. They share the structures and the model of the water, whose errors aren't in that spread."}, {"model": "with no outer waters", "equation": "[Ge(H₂O)₄]²⁺ + HPO₄²⁻ ⇌ [Ge(H₂PO₄)(OH)(H₂O)] + 2 H₂O", "known_error": "Against 553 binding constants that were measured, or follow from measured constants, ωB97M-V's values with no outer waters were 9.3 powers of ten off on average (185% of their mean size), with a mean error of +9.3. The other methods' average misses were: PBE0-D3(BJ) 10.0, r²SCAN-D4 10.1, LC-ωPBE-D3(BJ) 10.4, CCSD(T) 9.1 (on 188). Between like-charged cases that differ only in the ion or the ligand, the 2741 changes were off by 121% of their measured mean size, and 93% of the 1754 of a power of ten or more had the right sign. Within one oxidation state, the 2708 changes were off by 120% of their measured mean size, and 93% of the 1736 of a power of ten or more had the right sign. The check of ωB97M-V, whose marks were 2 powers of ten, 50% and 85%, was missed. For the 270 with a ligand that we class, like this one, as binding by one donor, the mean error was +6.9, with a standard deviation of 5.1. For the 77 with this case's charges, the mean error was +10.2, with a standard deviation of 3.4. For the 30 with this ligand, the mean error was +6.5, with a standard deviation of 3.8. Too few have this ion to give an error for those.", "log₁₀ K of binding": {"ωB97M-V": 30.5, "PBE0-D3(BJ)": 31.9, "r²SCAN-D4": 32.2, "LC-ωPBE-D3(BJ)": 32.2, "CCSD(T)": 33.0}, "agreement": "The 5 methods agree in sign, and span 2.5, or 8% of ωB97M-V's value. They share the structures and the model of the water, whose errors aren't in that spread.", "in_another_continuum": {"ωB97M-V in C-PCM": 46.6}}], "free_energy's_parts_kJ_per_mol": {"ωB97M-V energy in a vacuum": -2023.2, "ωB97M-V SMD solvation": 1856.6, "B3LYP-D4 nuclear motion, with spin and symmetry": -7.5, "total with no outer waters": -174.1, "ωB97M-V change to the model with outer waters": 119.8, "total with 12 outer waters": -54.2}, "species": [{"species": "[Ge(H₂O)₄]²⁺", "spin": "singlet", "coordination_number": 4, "shape": "distorted seesaw", "bonds_to_the_centre": [{"donor": "H₂O", "B3LYP-D4_lengths_Å": [2.044, 2.076, 2.271, 2.273], "ωB97M-V_bond_orders": [0.49, 0.47, 0.32, 0.33]}], "ωB97M-V_charges_e": {"Ge": 1.07, "H₂O, on average": 0.23}, "most_positive_proton": {"on": "O", "ωB97M-V_charge_e": 0.459, "B3LYP-D4_bond_length_Å": 0.976}, "ωB97M-V_levels_eV": {"highest filled": -10.765, "lowest empty": 0.534}, "ωB97M-V_dipole_D": 6.5, "ωB97M-V_SMD_solvation_energy_kJ_per_mol": -983.4, "CCSD_T1_diagnostic": 0.0112, "B3LYP-D4_zero_point_energy_kJ_per_mol": 257.7, "symmetry_number": 2, "searched": {"relaxations by the learned potential": 264, "constitutions ranked by DFT": 8, "forms that DFT began to relax": 6}, "other_forms": [{"form": "[Ge(H₂O)₅]²⁺", "spin": "singlet", "shape": "square pyramidal", "donors": {"H₂O": 5}, "free_energy_above_it_with_no_outer_waters_kJ_per_mol": {"ωB97M-V": 10.6, "PBE0-D3(BJ)": 9.4, "r²SCAN-D4": 7.6, "LC-ωPBE-D3(BJ)": 15.4}}, {"form": "[Ge(H₂O)₃]²⁺", "spin": "singlet", "shape": "trigonal pyramidal", "donors": {"H₂O": 3}, "free_energy_above_it_with_no_outer_waters_kJ_per_mol": {"ωB97M-V": 7.1, "PBE0-D3(BJ)": 8.3, "r²SCAN-D4": 10.9, "LC-ωPBE-D3(BJ)": 2.9}}], "its_clusters_with_outer_waters": [{"hydrogen_bonds_given_to_the_outer_waters": 8, "hydrogen_bonds_taken_from_them": 2, "ωB97M-V_charge_on_them_e": 0.69, "B3LYP-D4_bonds_to_the_centre_Å": {"H₂O": [2.003, 2.029, 2.2, 2.402]}, "ωB97M-V_chemical_potential_less_that_with_no_outer_waters_kJ_per_mol": -45.5}, {"its_form_in_this_cluster": {"form": "[Ge(H₂O)₃]²⁺", "spin": "singlet", "shape": "trigonal pyramidal", "donors": {"H₂O": 3}}, "hydrogen_bonds_given_to_the_outer_waters": 6, "hydrogen_bonds_taken_from_them": 0, "ωB97M-V_charge_on_them_e": 0.71, "B3LYP-D4_bonds_to_the_centre_Å": {"H₂O": [1.958, 1.982, 1.991]}, "ωB97M-V_chemical_potential_less_that_with_no_outer_waters_kJ_per_mol": -56.8}]}, {"species": "HPO₄²⁻", "spin": "singlet", "the_ligands'_movable_protons_are_on": {"phosphoryl O": 1}, "most_positive_proton": {"on": "O", "ωB97M-V_charge_e": 0.405, "B3LYP-D4_bond_length_Å": 0.97}, "ωB97M-V_most_negative_donor's_charge_e": -1.22, "ωB97M-V_levels_eV": {"highest filled": -8.876, "lowest empty": 1.12}, "ωB97M-V_dipole_D": 5.08, "ωB97M-V_SMD_solvation_energy_kJ_per_mol": -1017.7, "CCSD_T1_diagnostic": 0.0162, "B3LYP-D4_zero_point_energy_kJ_per_mol": 65.9, "symmetry_number": 1, "searched": {"relaxations by the learned potential": 176, "constitutions ranked by DFT": 1, "forms that DFT began to relax": 3}, "its_clusters_with_outer_waters": [{"hydrogen_bonds_given_to_the_outer_waters": 1, "hydrogen_bonds_taken_from_them": 10, "ωB97M-V_charge_on_them_e": -0.66, "ωB97M-V_chemical_potential_less_that_with_no_outer_waters_kJ_per_mol": -61.8}, {"hydrogen_bonds_given_to_the_outer_waters": 1, "hydrogen_bonds_taken_from_them": 8, "ωB97M-V_charge_on_them_e": -0.56, "ωB97M-V_chemical_potential_less_that_with_no_outer_waters_kJ_per_mol": -60.8}, {"hydrogen_bonds_given_to_the_outer_waters": 1, "hydrogen_bonds_taken_from_them": 10, "ωB97M-V_charge_on_them_e": -0.68, "ωB97M-V_chemical_potential_less_that_with_no_outer_waters_kJ_per_mol": -68.3}]}, {"species": "[Ge(H₂PO₄)(OH)(H₂O)]", "spin": "singlet", "coordination_number": 3, "shape": "trigonal pyramidal", "bonds_to_the_centre": [{"donor": "phosphoryl O of H₂PO₄", "B3LYP-D4_lengths_Å": [1.95], "ωB97M-V_bond_orders": [0.6]}, {"donor": "OH", "B3LYP-D4_lengths_Å": [1.875], "ωB97M-V_bond_orders": [0.75]}, {"donor": "H₂O", "B3LYP-D4_lengths_Å": [2.191], "ωB97M-V_bond_orders": [0.38]}], "ωB97M-V_charges_e": {"Ge": 0.94, "H₂PO₄": -0.64, "OH": -0.45, "H₂O": 0.14}, "the_ligands'_movable_protons_are_on": {"phosphoryl O": 2}, "most_positive_proton": {"on": "O", "ωB97M-V_charge_e": 0.444, "B3LYP-D4_bond_length_Å": 0.973}, "ωB97M-V_levels_eV": {"highest filled": -9.79, "lowest empty": 0.87}, "ωB97M-V_dipole_D": 6.63, "ωB97M-V_SMD_solvation_energy_kJ_per_mol": -82.9, "CCSD_T1_diagnostic": 0.0138, "B3LYP-D4_zero_point_energy_kJ_per_mol": 200.3, "symmetry_number": 0.5, "searched": {"relaxations by the learned potential": 220, "constitutions ranked by DFT": 22, "forms that DFT began to relax": 9}, "other_forms": [{"form": "[Ge(H₂PO₄)(OH)(H₂O)₂]", "spin": "singlet", "shape": "seesaw", "donors": {"phosphoryl O of H₂PO₄": 1, "H₂O": 2, "OH": 1}, "the_ligands'_movable_protons_are_on": {"phosphoryl O": 2}, "free_energy_above_it_with_no_outer_waters_kJ_per_mol": {"ωB97M-V": 15.7, "PBE0-D3(BJ)": 15.9, "r²SCAN-D4": 15.1, "LC-ωPBE-D3(BJ)": 18.8}}, {"form": "[Ge(HPO₄)(H₂O)]", "spin": "singlet", "shape": "trigonal pyramidal", "donors": {"phosphoryl O of HPO₄": 2, "H₂O": 1}, "the_ligands'_movable_protons_are_on": {"phosphoryl O": 1}, "free_energy_above_it_with_no_outer_waters_kJ_per_mol": {"ωB97M-V": 23.7, "PBE0-D3(BJ)": 26.9, "r²SCAN-D4": 31.3, "LC-ωPBE-D3(BJ)": 25.0}}], "B3LYP-D4_harmonic_wavenumbers_cm⁻¹": "52 116 149 160 193 214 236 237 258 276 361 376 389 475 493 519 544 632 658 823 856 894 918 953 1019 1159 1239 1574 3175 3235 3747 3762 3794", "B3LYP-D4_atoms_Å": "Ge 0.000 0.000 0.000; O -0.944 1.442 0.914; P -0.691 1.931 2.366; O -0.984 0.870 3.374; O -1.504 3.269 2.600; O 0.788 2.486 2.417; O 1.589 0.551 0.828; O -0.570 -1.228 1.724; H -2.424 3.141 2.892; H 1.377 1.878 1.883; H 2.392 0.145 0.463; H -0.730 -0.626 2.503; H 0.130 -1.849 1.989", "its_clusters_with_outer_waters": [{"hydrogen_bonds_given_to_the_outer_waters": 4, "hydrogen_bonds_taken_from_them": 5, "ωB97M-V_charge_on_them_e": 0.15, "B3LYP-D4_bonds_to_the_centre_Å": {"phosphoryl O of H₂PO₄": [1.944], "OH": [1.861], "H₂O": [2.135]}, "ωB97M-V_chemical_potential_less_that_with_no_outer_waters_kJ_per_mol": -13.0}], "the_first_cluster's_B3LYP-D4_atoms_Å": "Ge 0.000 0.000 0.000; O -0.239 1.090 1.591; P -0.396 0.854 3.114; O -0.880 -0.553 3.396; O -1.365 1.943 3.684; O 0.947 1.188 3.837; O 1.650 -0.647 0.570; O -1.069 -1.556 0.998; H -2.378 1.828 3.418; H 1.762 0.626 3.494; H 1.907 -1.442 0.045; H -1.000 -1.398 1.985; H -0.769 -2.482 0.759; O -3.780 1.577 3.089; H -3.844 1.482 2.103; H -3.868 0.652 3.438; O 0.216 -2.135 5.313; H -0.212 -1.560 4.631; H -0.337 -2.929 5.358; O 2.756 -2.503 4.396; H 2.778 -3.291 3.833; H 1.825 -2.450 4.732; O -0.464 -3.914 -0.018; H -1.269 -3.926 -0.604; H -0.514 -4.714 0.527; O -3.576 -0.969 4.030; H -2.624 -0.937 3.790; H -3.999 -1.596 3.406; O -3.651 -1.508 0.062; H -4.205 -1.908 0.770; H -2.745 -1.495 0.448; O -3.859 1.235 0.381; H -4.664 1.567 -0.046; H -3.860 0.261 0.212; O 2.011 -2.989 -0.905; H 1.167 -3.415 -0.628; H 2.707 -3.597 -0.614; O -2.695 -3.607 -1.531; H -3.151 -2.892 -1.026; H -3.322 -4.346 -1.548; O 2.846 -0.196 2.917; H 2.857 -1.050 3.420; H 2.457 -0.418 2.025; O -0.500 4.612 4.075; H -0.824 3.699 3.930; H -1.301 5.157 4.071; O -5.007 -2.611 2.226; H -4.916 -3.574 2.307; H -5.959 -2.441 2.316"}], "run_times": ["a search by a learned potential (OrbMol-v2, with a cheap continuum), with single points by B3LYP-D4 in C-PCM water in PySCF, 3 runs (3 to 16 atoms): 18 to 63 s each on 8 vCPUs (AMD EPYC, Intel Xeon).", "relaxation of the likeliest forms by B3LYP-D4 in C-PCM water, in PySCF, 2 runs (16 atoms): 370 to 491 s each on 8 vCPUs (AMD EPYC, Intel Xeon).", "a search by a learned potential (OrbMol-v2, with a cheap continuum), with single points and forces by B3LYP-D4 in C-PCM water in PySCF (16 atoms): 80 s on 8 vCPUs (AMD EPYC).", "relaxation of the likeliest forms by B3LYP-D4 in C-PCM water, in PySCF, 2 runs (3 to 6 atoms): 17 to 89 s each on 4 vCPUs (AMD EPYC, Intel Xeon).", "vibrations by B3LYP-D4 in C-PCM water, in PySCF, 5 runs (3 to 13 atoms): 5 to 278 s each on 4 vCPUs (AMD EPYC, Intel Xeon).", "def2-TZVPD single points in PySCF, in four functionals in SMD water, and in ωB97M-V also in C-PCM and a vacuum, 10 runs (3 to 16 atoms): 11 to 325 s each on 4 vCPUs (AMD EPYC, Intel Xeon).", "vibrations by B3LYP-D4 in C-PCM water, in PySCF, 3 runs (13 to 16 atoms): 170 to 277 s each on 16 vCPUs (AMD EPYC).", "a search of outer waters by a learned potential (OrbMol-v2, with a cheap continuum), 9 runs (42 to 52 atoms): 477 to 1,018 s each on 32 vCPUs (AMD EPYC, Intel Xeon).", "relaxation with outer waters by B3LYP-D4 in C-PCM water, in PySCF, 9 runs (42 to 52 atoms): 444 to 1,330 s each on 16 vCPUs (AMD EPYC, Intel Xeon).", "def2-TZVPD single points in PySCF, in three functionals in SMD water, 8 runs (42 to 52 atoms): 458 to 1,198 s each on 16 vCPUs (AMD EPYC, Intel Xeon).", "vibrations with outer waters by B3LYP-D4 in C-PCM water, in PySCF, 9 runs (42 to 49 atoms): 926 to 2,961 s each on 32 vCPUs (AMD EPYC, Intel Xeon).", "a search by a learned potential (OrbMol-v2, with a cheap continuum), with single points and forces by B3LYP-D4 in C-PCM water in PySCF (16 atoms): 201 s on 16 vCPUs (AMD EPYC).", "def2-TZVPD single points in PySCF, in three functionals in SMD water (52 atoms): 717 s on 32 vCPUs (AMD EPYC)."]}